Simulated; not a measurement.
{"material": "amorphous Ge₃₈Ga₁₉Se₄₃", "nominal_atomic_percent": {"Ga": 19.0, "Ge": 38.0, "Se": 43.0}, "how_its_cells_were_made": "A learned potential (a NEP) cooled 6 melts of about 100 atoms (starting temperature 1200 K) at 0.7 K/ps, under 0.3 GPa, and another, PET-MAD, annealed them. VASP, in r²SCAN+rVV10 without spin, then relaxed each glass's atoms and volume at 0 K. The melts were cooled under a load, which was chosen to bring six trial glasses near their measured densities. So fast a quench leaves more disorder than a real glass has, and the composition may really crystallise or unmix.", "cell": "Number 1 of 6. One cell's values scatter about the glass's.", "atoms_in_the_cell": {"Ga": 18, "Ge": 37, "Se": 42}, "structure": {"method": "A learned potential's quench, last relaxed in r²SCAN+rVV10 by our DFT code.", "cubic_cell_side_angstrom": 13.367, "positions_angstrom": {"Ga": [[2.7, 1.88, 9.93], [2.75, 10.45, 3.7], [8.7, 12.56, 7.38], [2.44, 8.58, 6.98], [1.08, 5.05, 13.1], [6.61, 11.54, 4.51], [6.48, 10.14, 7.96], [12.48, 3.97, 5.43], [9.24, 9.16, 5.74], [10.47, 12.84, 10.95], [11.95, 10.16, 13.13], [9.9, 12.76, 3.53], [4.89, 6.19, 2.66], [8.51, 6.1, 7.74], [12.03, 3.49, 1.71], [0.59, 0.53, 3.79], [5.72, 4.38, 9.59], [8.13, 9.52, 11.56]], "Ge": [[8.91, 2.8, 9.62], [10.9, 7.01, 7.99], [2.1, 10.69, 11.3], [1.79, 12.49, 6.81], [8.27, 0.29, 1.88], [3.18, 3.51, 13.36], [7.7, 2.6, 1.3], [0.49, 1.7, 11.11], [2.42, 2.91, 6.27], [0.65, 2.04, 1.95], [7.26, 12.61, 13.18], [8.46, 3.65, 7.24], [12.67, 8.27, 9.52], [1.91, 7.2, 12.31], [5.58, 6.79, 12.46], [4.32, 9.55, 11.29], [7.74, 1.82, 5.45], [7.79, 3.62, 3.59], [0.34, 8.98, 11.82], [5.68, 8.55, 6.26], [1.25, 11.88, 9.25], [5.07, 9.71, 4.17], [1.04, 4.98, 7.5], [2.89, 8.33, 0.91], [12.6, 10.45, 5.86], [9.46, 5.53, 3.71], [5.18, 1.63, 13.14], [3.84, 7.2, 10.67], [0.95, 0.68, 13.33], [9.84, 3.58, 0.59], [11.5, 7.02, 0.26], [7.78, 7.04, 11.3], [10.33, 3.75, 11.51], [12.42, 12.5, 0.46], [4.01, 2.47, 4.16], [2.86, 12.58, 12.71], [5.25, 8.9, 0.26]], "Se": [[0.17, 1.74, 5.95], [9.36, 5.9, 1.15], [0.83, 5.52, 5.12], [6.28, 10.71, 10.32], [6.34, 12.36, 6.87], [10.0, 0.44, 5.77], [10.84, 3.33, 3.89], [5.5, 4.53, 4.32], [4.28, 0.4, 11.05], [7.7, 10.28, 0.42], [3.41, 4.17, 10.32], [6.63, 6.77, 9.16], [6.04, 3.32, 7.53], [8.8, 10.56, 3.84], [7.18, 3.36, 11.22], [6.45, 0.37, 3.58], [2.74, 12.85, 4.25], [6.27, 8.21, 2.63], [10.45, 0.42, 13.16], [12.75, 10.43, 8.41], [12.44, 0.31, 9.76], [5.29, 4.91, 0.57], [4.07, 6.87, 6.61], [3.32, 10.65, 7.81], [11.87, 4.68, 7.78], [3.28, 1.01, 7.68], [1.14, 9.11, 5.02], [7.69, 7.29, 5.62], [10.41, 10.4, 11.11], [2.53, 3.48, 2.47], [2.71, 7.02, 2.87], [11.4, 8.12, 5.74], [9.05, 10.17, 7.93], [12.91, 3.99, 11.27], [8.57, 0.25, 9.64], [12.27, 12.24, 2.96], [1.79, 10.38, 1.52], [13.09, 5.66, 1.7], [11.22, 8.99, 1.67], [1.35, 7.18, 8.69], [4.69, 12.68, 0.91], [9.96, 6.07, 10.84]]}}, "density": {"method": "The volume that VASP's r²SCAN+rVV10 gave after the learned potential's quench.", "known_error": "It was about 4% under the measured density in 32 chalcogenide glasses and films.", "g_per_cm3": 5.05}, "thermal_conductivity": {"method": "Calculated by the harmonic theory of Allen and Feldman, in r²SCAN+rVV10 without spin, by our plane-wave PAW DFT code. That relaxed the cell's atoms again at its volume, to 0.003 eV/Å, and found its force constants by perturbation theory, at 420 eV and Γ. They were interpolated to 4×4×4 wavevectors. The long-ranged forces of the Born charges are left out in this cell, where the filled and empty levels at that k-point, which may be a defect's, lie within 0.5 eV, and the levels there are smeared by 0.05 eV. A mode's diffusivity sums its couplings to the others by the heat flux, and we gave that sum's delta function a Gaussian's standard deviation of 0.5 meV, which is four spacings of the lower half of the modes. The modes have Bose–Einstein statistics, and the structure is frozen at every temperature. Anharmonicity, the long free paths of sound waves, any electrons' heat and a film's interfaces are left out.", "known_error": "It usually reads low, and it failed its check on changes. For about 35 chalcogenide glasses and films at room temperature, it gave a median of about 0.75 of the measured value, and 0.6 to 1.15 for eight in ten. Most bulk selenides read about 0.7, as did Ge₂Sb₂Te₅, the best-measured film, while one laboratory's films and two Te-rich glasses mostly read high. It followed the changes among bulk Ge–Ga–Se glasses, but among like tellurides it did worse than assuming none. Other temperatures are unchecked, and many such glasses soften or crystallise below 600 K.", "at_300_k_w_per_m_k": 0.244, "along_x_y_and_z_at_300_k_w_per_m_k": [0.255, 0.246, 0.23], "by_temperature_w_per_m_k": {"100 K": 0.211, "150 K": 0.23, "200 K": 0.238, "250 K": 0.242, "300 K": 0.244, "400 K": 0.246, "500 K": 0.247, "600 K": 0.248}}, "run_times": ["r²SCAN+rVV10 relaxation, perturbation theory and Allen–Feldman sums in our DFT code (97 atoms): 4,490 s on 16 vCPUs (AMD EPYC)."]}